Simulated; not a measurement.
{"formula": "In3GaAs4", "space_group": "P-43m", "property": "barrier to an ion's migration", "of": {"ion": "In", "charge": 3, "mechanism": "vacancy", "path": "the easiest"}, "method": {"name": "HSE06 in a supercell, on paths from nudged elastic bands in the learned potential PET-MAD", "program": "The DFT code, with UPET 0.3.1 and ASE 3.30 for the paths", "known_error": "In our tests on 21 barriers of charged defects in insulators, nearly all of them vacancies, HSE06 missed the measured one by 0.16 eV on average and was too low in 17, where r²SCAN missed by 0.13 eV; none of those had a charge of over 2, for which supercells err more."}, "notes": ["The barrier is the least energy, above the lowest form of one isolated vacancy, at which the hops that were found join into an endless path. The energy to make the vacancy, its binding to other defects, and zero-point motion are left out.", "The potential's own values and the size corrections come from structures that the learned potential PET-MAD relaxed and DFT didn't. The potential was trained on r²SCAN, and has no notion of charge.", "Each energy has its own size correction, for the strain between the defect and its periodic copies, which the potential finds in a cell of 256 atoms. By a sum over point charges, the charge's interaction with its copies makes the barrier too high by about 1.2 eV divided by the static permittivity, which wasn't calculated.", "HSE06 samples the supercell's whole zone with a mesh of 4 k-points.", "Fixed settings of the search for hops, unless a run says otherwise: BFGS relaxes the defect's forms to 0.015 eV/Å or for 150 steps, whichever comes first. A band starts with 5 to 9 images between its ends, and has springs of 1 eV/Å² and the improved tangent. FIRE moves it to 0.3 eV/Å or for 25 steps, and then, with its top image climbing and looser limits for the others, to 0.04 eV/Å or for 80 steps. A band that passes a resting place is split there. A top image that hasn't settled is then moved on its own, by BFGS. A hop is given up if its ends relax to other places, if over 0.12 eV/Å is left on its top image, or if an atom jumps over 2.2 Å between images. In a larger cell BFGS relaxes each form and saddle to 0.01 eV/Å or for 110 steps, with a saddle kept from moving along its band. Any band still running 120 minutes into the search is stopped, and so is any relaxation at 180 minutes.", "Fixed settings of DFT's correction of a hop: it takes up to 10 quasi-Newton steps, which start from the potential's force constants and move no atom over 0.2 Å. They end once the next is predicted to change the energy by under 0.02 eV, or 0.06 after the last that is allowed, and that change is added. A saddle whose first forces reach 0.15 eV/Å (rms) is also tested by a step off it, if any step is left. HSE06 takes its own such steps after the semilocal functional's, from that one's geometry and force constants wherever it has settled the cell."], "caution": "Some of these results are doubtful; see the notes after them.", "structure": {"cell": {"a": 5.973}, "sites": [["In", "3c", 0, 0.5, 0.5], ["Ga", "1a", 0, 0, 0], ["As", "4e", 0.2395, 0.2395, 0.2395]], "relaxed_in": "r²SCAN+rVV10", "starting_structure": "an ordered model of a disordered alloy, made by putting other elements into a structure from the Materials Project or the Crystallography Open Database and relaxing it with the learned potential PET-OMat"}, "values": {"barrier_eV": 1.67, "path_crosses_the_crystal": "in all three directions", "hops_calculated_in_DFT": [{"between": "two In sites", "length_Å": 4.22, "direction": "along ⟨110⟩", "saddle_above_the_lowest_form_eV": 1.67}], "neighbours_of_the_moving_ion": {"at_the_limiting_saddle": "4 As at 2.55 to 2.92 Å, 1 more As at 3.15 Å, 1 Ga at 3.40 Å and 1 In at 3.49 Å", "nearest_other_atom_there": "As at 3.88 Å", "nearest_As_there_had_they_not_moved": "2.11 to 3.19 Å", "nearest_As_when_it_is_on_its_lattice_site": "4 at 2.62 Å"}, "size_correction_in_the_barrier_eV": 0.05, "by_the_learned_potential_alone": {"barrier_eV": 1.21, "energies_along_the_limiting_hop_without_size_correction_eV": [0.0, 0.23, 0.71, 1.09, 1.16, 1.07, 0.78, 0.53, 0.0], "limiting_hop_bows_by_Å": 0.8}}, "ground_state": {"method": "r²SCAN+rVV10", "program": "dft", "energy_above_hull_meV_per_atom": 15, "magnetic_order": "none"}, "notes_on_the_results": {"notes": ["The supercell has 64 atoms and repeats every 11.9 Å, with the crystal's lattice held. The vacancy is made by removing In³⁺, against a uniform background charge, so no polaron goes with it. A real vacancy may take a lower charge than that. The lattice is r²SCAN+rVV10's, and HSE06's own could give another barrier. Nothing is added to HSE06 for the dispersion forces that the ground state's method has. The potential has no notion of charge, so its own energies may be those of another charge.", "For comparison, r²SCAN+rVV10 by the DFT code puts the limiting saddle 1.58 eV above the same form of the vacancy, with the same correction for the cell's size, where HSE06 has 1.67.", "On the vacancy as r²SCAN+rVV10 had relaxed it, HSE06 found forces of 0.05 eV/Å (rms), so small that the gain from relaxing was only estimated. On the saddle as r²SCAN+rVV10 had relaxed it, HSE06 found forces of 0.07 eV/Å (rms), and took 3 steps, which moved atoms by up to 0.28 Å.", "In the supercell the potential has 1.16 eV for the saddle that limits its own easiest path, and on the same structures, with no atom moved, a second potential, PET-OMat, has 1.13 eV.", "The search follows a limited number of forms and hops, and can miss a lower path. Of 3 candidate hops, 1 was followed to a saddle.", "The remaining notes are on the crystal's structure and ground state.", "In r²SCAN+rVV10, a gap as narrow as this crystal's is often half the real one, or less."]}, "run_times": {"this_property": ["HSE06 single point (8 atoms, 54 k-points): 14 s on 16 vCPUs (AMD EPYC).", "HSE06 single point, 5 runs (63 atoms, 4 k-points, charged cell): 81 to 98 s each on 32 vCPUs (AMD EPYC), summing to 7.5 min.", "r²SCAN+rVV10 single point, 3 runs: from 7 s (8 atoms, 54 k-points) to 65 s (63 atoms, 4 k-points, charged cell) on 4 vCPUs, summing to 2.1 min.", "r²SCAN+rVV10 single point, 8 runs (63 atoms, 4 k-points, charged cell): 21 to 99 s each on 16 vCPUs, summing to 4.7 min.", "The learned potential PET-MAD, relaxations and nudged elastic bands for a vacancy's hops (63 atoms, at least 1 path, minima and saddles relaxed again with 255 atoms): 94 s on 16 vCPUs (AMD EPYC).", "The learned potential PET-MAD, finite-difference Hessian to precondition DFT's steps, 2 runs (63 atoms): 54 s each on 4 vCPUs (AMD EPYC).", "Together these used 6.0 vCPU-hours."]}}